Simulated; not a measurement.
{"formula": "Y6Sb5Te", "space_group": "C2/m", "property": "orbital make-up of the electronic states", "method": {"name": "r²SCAN+rVV10, with Löwdin's projections of the states", "program": "our DFT code", "known_error": "In our tests on 61 crystals, our DFT code and VASP agreed within 0.05 eV on a centre and 1 point on a share nine times in ten, but another choice of orbitals often changes a share by 10 to 60% of itself, and typically moves a centre by 0.1 eV, or by 0.3 for an early metal's d and 0.7 for a metal's p."}, "notes": ["Our DFT code projects the states on free atoms' orbitals, made orthogonal by Löwdin's method, and our own script averages over energy, so counts and shares are approximate.", "A shell's centre is the mean energy of the middle 80% of its filled states, over all its element's atoms, and its marks are the means around their 10% and 90% points. Its count includes its share of the bonds, so a formally empty shell has one too.", "Energies are from the Fermi level, and states are counted down to −17 eV. A shell may have gaps between its marks, so its centre is a mean and needn't be a level. Weight in a distant band can pull a mark far out, and the centre too.", "Densities of states are of both spins, and are converged to about 5%, except beside narrow peaks and in dips. Those at the Fermi level are averaged over about 0.1 eV, so beside a steep edge they take in its tail.", "The rest of the states lies in shells that aren't named, such as most elements' outer s, or in no orbital, as between the atoms. Most metals' empty p shells aren't projected on, so their neighbours' counts and shares take in part of that weight.", "The d shell of Y is wide enough to take in part of the neighbours' states, so its weight in the filled states and at the Fermi level can be too high.", "These states are calculated without spin–orbit coupling, which would split Sb 5p and Te 5p."], "structure": {"cell": {"a": 7.562, "b": 13.111, "c": 7.562, "beta": 109.45}, "sites": [["Y", "4i", 0.2449, 0, 0.7525], ["Y", "8j", 0.2456, 0.1696, 0.2462], ["Sb", "2a", 0, 0, 0], ["Sb", "4g", 0, 0.3356, 0], ["Sb", "4h", 0, 0.1672, 0.5], ["Te", "2d", 0, 0.5, 0.5]], "relaxed_in": "r²SCAN+rVV10", "starting_structure": "a calculated one from the Alexandria database"}, "values": {"filled_shells": {"Y 4d": {"electrons_per_atom": 2.0, "centre_eV": null, "lower_mark_eV": null, "upper_mark_eV": -1.2}, "Sb 5s": {"electrons_per_atom": 1.5, "centre_eV": -9.61, "lower_mark_eV": -10.1, "upper_mark_eV": -8.9}, "Sb 5p": {"electrons_per_atom": 3.9, "centre_eV": -2.73, "lower_mark_eV": -4.2, "upper_mark_eV": -1.7}, "Te 5s": {"electrons_per_atom": 1.6, "centre_eV": -12.43, "lower_mark_eV": -12.5, "upper_mark_eV": -12.0}, "Te 5p": {"electrons_per_atom": 4.6, "centre_eV": -4.09, "lower_mark_eV": -4.8, "upper_mark_eV": -2.6}}, "states_at_the_fermi_level_per_eV_per_atom": 0.19, "mean_states_per_eV_per_atom_in_ranges_from_the_fermi_level": {"−1.5 to 0 eV": 0.14, "−0.3 to 0 eV": 0.16, "0 to 0.3 eV": 0.23, "0 to 1.5 eV": 0.48}, "shares_at_the_fermi_level_percent": {"Y 4d": 80, "Sb 5p": 13, "Te 5p": 2, "the rest": 5}, "states_at_the_fermi_level_per_eV_per_atom_of_its_element": {"Y 4d": 0.31, "Sb 5s": 0.001, "Sb 5p": 0.059, "Te 5s": 0.001, "Te 5p": 0.042}}, "ground_state": {"method": "r²SCAN+rVV10", "program": "our DFT code", "energy_above_hull_meV_per_atom": 0, "magnetic_order": "none"}, "notes_on_the_results": {"notes": ["Part of Y 4d lies far down, among the s bands, which pull its lower mark down to −8.1 eV, and can pull its centre too, which comes out at −3.07 eV, so neither is given as a value.", "Within 1.5 eV of the Fermi level the density of states, per eV and atom and averaged over about 0.1 eV, is highest (0.79) at the upper end of that range. Within 1.5 eV of the Fermi level it is lowest (0.080) at −0.85 eV."]}, "run_times": {"this_property": ["Our DFT code, r²SCAN+rVV10 single point with density of states (12 atoms, 180 k-points, 1,089-point k-mesh for the density of states): 63 s on 16 vCPUs (AMD EPYC)."]}}